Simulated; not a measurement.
{"formula": "InAs", "space_group": "F-43m", "property": "point defect", "of": {"defect": "interstitial As"}, "method": {"name": "HSE06 supercell at one k-point, with the atoms relaxed from where r²SCAN+rVV10 left them after a search in PBEsol, and corrected for its size, with r²SCAN+rVV10's changes of energy in a larger supercell of 128 atoms", "program": "VASP 6.6.1, with our DFT code for the band gap and the permittivities, and pydefect 0.10.1 for the correction", "known_error": "This sort of defect wasn't checked systematically, but donors' levels deeper than 0.1 eV were 0.3 eV from measured ones on average, and anion vacancies' 0.5 eV; those tests had no larger supercell and no relaxation in the hybrid."}, "notes": ["Charges from +1 to −3 were calculated, in a supercell of 54 atoms whose images lie 12.9 Å apart. There, at one mean-value k-point, away from Γ, VASP relaxed 19 defect structures with PBEsol, and then, with r²SCAN+rVV10, the best at each charge that the defect held. A relaxation stops, often at its first step in the second functional, once it is predicted to gain under 4 meV more in the first or 8 meV in the second, and that gain is counted. One that runs out of steps may have up to 50 meV left. The size correction (after Kumagai and Oba) uses a static permittivity of 14.9, from our DFT code's perturbation theory with r²SCAN. That functional gives this crystal a direct gap of only 0.15 eV, so the permittivity is a rough one, from a coarse k-mesh that avoids the points of high symmetry.", "A shallow level's depth isn't the hybrid's own, since the model takes its mass and permittivity from the study in r²SCAN."], "caution": "Some of these results are doubtful; see the notes after them.", "values": {"host_band_gap_eV": 0.43, "stable_charges": [1, 0], "transition_levels": [{"charges": "+1/0", "above_valence_band_eV": 0.43, "below_conduction_band_eV": 0.0, "kind": "shallow donor"}]}, "structure": {"cell": {"a": 6.082}, "sites": [["In", "4a", 0, 0, 0], ["As", "4c", 0.25, 0.25, 0.25]], "relaxed_in": "r²SCAN+rVV10", "starting_structure": "a measured one from the Crystallography Open Database"}, "ground_state": {"method": "r²SCAN+rVV10", "program": "our DFT code", "energy_above_hull_meV_per_atom": 0, "magnetic_order": "none"}, "notes_on_the_results": {"notes": ["VASP then relaxed the perfect cell and five of the defect's structures in HSE06, on the same lattice but without dispersion forces. The perfect cell's atoms hardly moved. The valence-band top is the perfect cell's highest level, moved by r²SCAN's step from its k-point to the true top, and the gap of 0.4 eV is HSE06's by our DFT code.", "With r²SCAN+rVV10, VASP also relaxed the states that are stable or nearly so in a larger supercell, of 128 atoms whose images lie 17.2 Å apart, and corrected them likewise. That changed their energies by +0.11 eV at +1 and +0.11 eV at 0. HSE06 wasn't run in that cell, and its energies at those charges are given the same changes.", "As the Fermi level rises through the gap, the defect's charge goes from +1 to 0. (+1/0) is shallow: no deeper state of its electron was found, and a hydrogen-like model with a calculated band mass of 0.046 free-electron masses binds it by under 0.01 eV. No negative state was found to be stable in the gap (though the crossing (+1/−1) lies only 0.37 eV inside the conduction band).", "Counting from the valence-band top, the study from r²SCAN+rVV10's energies, in the same gap, has (+1/0) shallow, under 0.01 eV from the conduction-band bottom by a hydrogen-like model.", "At a charge of +1, it has 3 As at 2.53 to 2.56 Å and 3 In at 2.82 Å.", "At a charge of −1 it can rearrange, but the best such structure that was found misses being stable by 0.75 eV where it comes nearest: it has 3 In at 2.50 to 2.72 Å and 2 As at 2.69 to 2.95 Å, and one As atom has moved 1.5 Å away from it.", "The defect's own relaxation in HSE06 gained 0.07 eV at +1, 0.04 eV at 0, 0.03 eV at −1, 0.01 eV at −2 and 0.01 eV at −3.", "With so narrow a gap in r²SCAN the bands are far from parabolic, so the band mass is rough, and so is a shallow level's depth. Only the nearest neighbours are listed, so longer bonds may be left out.", "The remaining notes are on the crystal's structure and ground state.", "In r²SCAN+rVV10, a gap as narrow as this crystal's is often half the real one, or less."]}, "run_times": {"this_property": ["Our DFT code, r²SCAN single point, 2 runs (2 atoms): 2 s (6×6×6 k-mesh) and 6 s (9×9×9 k-mesh) on 4 vCPUs (AMD EPYC 9R45).", "Our DFT code, r²SCAN single point with band energies, 4 runs (2 atoms, 7×7×7 k-mesh): from 3 s (bands at 2 k-points) to 5 s (bands at 4 k-points) on 4 vCPUs, summing to 16 s.", "Our DFT code, HSE06 single point with band energies, 2 runs (2 atoms, 7×7×7 k-mesh): 5 s (bands at 1 k-point) and 17 s (bands at 2 k-points) on 16 vCPUs (AMD EPYC).", "Our DFT code, r²SCAN DFPT permittivity and Born charges with their ground state (2 atoms, 5×5×5 k-mesh): 16 s on 4 vCPUs (Intel Xeon Platinum 8488C).", "Our DFT code, r²SCAN DFPT Γ-point phonons with their ground state (2 atoms, 5×5×5 k-mesh): 31 s on 4 vCPUs (Intel Xeon Platinum 8259CL).", "pydefect, finite-size charge corrections, 26 runs: 2 to 6 s each on 4 vCPUs, summing to 66 s.", "Its runs, timed or not, include those on the perfect crystal, and the semilocal search for the defect's structures."]}}